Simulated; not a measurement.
{"formula": "K2CdPdO4", "space_group": "P2/m", "property": "refractive index and optical absorption", "method": {"name": "r²SCAN by independent particles, moved to HSE06's gap, without excitons, local fields, phonons or spin–orbit coupling", "program": "dft", "known_error": "In our tests on 54 crystals with direct gaps over 1.2 eV, it missed the refractive index measured below the gap by 3% on average, while Abbe numbers were about a quarter too high, and absorption near the edge was often only half the measured."}, "notes": ["The onsets share the error of HSE06's gap. We have no test on such crystals, and in our tests on nine compounds of Pd, Pt or Ir without moments, none an oxide, fluoride or chloride, HSE06 missed the measured gap by 0.3 eV on average, either way.", "Coordinates of k are in the reciprocal axes of the conventional cell.", "The remaining notes are on the crystal's structure and ground state.", "The gap of an oxide of Zn, Cd, In or tetravalent Sn in r²SCAN is often half the real one."], "caution": "Some of these results are doubtful; see the notes after them.", "structure": {"cell": {"a": 5.854, "b": 3.231, "c": 6.232, "beta": 108.53}, "sites": [["K", "1a", 0, 0, 0], ["K", "1e", 0.5, 0.5, 0], ["Cd", "1f", 0, 0.5, 0.5], ["Pd", "1g", 0.5, 0, 0.5], ["O", "2m", 0.2619, 0, 0.6818], ["O", "2n", 0.3081, 0.5, 0.322]], "relaxed_in": "r²SCAN", "starting_structure": "a calculated one from the Alexandria database"}, "values": {"refractive_index_at_long_wavelengths": 2.24, "electronic_permittivity": 5.02, "refractive_index_at_589_nm": 2.42, "refractive_index_at_589_nm_by_polarisation": {"at 30° from c": 2.16, "at 12° from a": 2.51, "along b": 2.58}, "birefringence_at_long_wavelengths": 0.294, "birefringence_at_589_nm": 0.422, "abbe_number": null, "onset_of_direct_absorption_at_1_per_μm_eV": 2.27, "onset_above_band_gap_eV": 0.66, "onset_of_direct_absorption_at_10_per_μm_eV": 3.41, "direct_absorption_at_589_nm_per_μm": 0.11, "efficiency_of_an_ideal_solar_cell_0.5_μm_thick_by_direct_absorption_percent": 10.9}, "ground_state": {"method": "r²SCAN", "program": "dft", "energy_above_hull_meV_per_atom": 25, "magnetic_order": "none"}, "notes_on_the_results": {"notes": ["Every transition is moved up by 1.23 eV, which makes the least direct gap 2.09 eV, as in HSE06. The band gap in HSE06 is 1.61 eV, and without phonons nothing is absorbed between the two.", "The transition across r²SCAN's least direct gap, at the zone-boundary point k = (0.5, 0.5, 0), is forbidden or nearly so: its Kane energy 2|p|²/m is under 0.01 eV. No transition at that point up to 3.0 eV higher has a mean Kane energy of 1 eV.", "Some polarisation reaches 1 per μm at 2.22 eV, and at 3.06 eV all of them do, a spread of 0.84 eV. The first polarisation lies along b and the last nearly perpendicular to the ab plane, 90° apart. In between, the strongest absorption falls back to 1.5 per μm, at 2.88 eV.", "Up to 9 eV, the mean ε₂, smoothed by 0.1 eV, has peaks of 0.45 at 2.5 eV and 9.5 at 5.0 eV.", "Light of 589 nm lies above the direct gap, so the index there is the real part of a complex one, which we haven't tested and which can change fast with the wavelength. The mean index rises by 0.0865 from 656 to 486 nm, for an Abbe number of 16.5, which doesn't count, since the crystal absorbs at or near those wavelengths.", "Sunlight (AM1.5G) offers 25.0 mA/cm² above the band gap of 1.61 eV, of which a film 500 nm thick on a mirror, with no reflection at its front, absorbs 9.2 by direct transitions. With only the radiative loss of a perfect absorber with that gap, a film's efficiency would be 10.9%. With so indirect a gap a real film also absorbs with a phonon's help, as silicon does, and could be far more efficient. That is as uncertain as the absorption near the edge.", "The shift exceeds the gap that it corrects, so the strength of the absorption near the edge is uncertain."]}, "run_times": {"this_property": ["HSE06 single point with band energies (8 atoms, 150 k-points, bands at 7 k-points): 17 s on 16 vCPUs (Intel Xeon).", "r²SCAN single point with independent-particle optics (8 atoms, 300 k-points, 150-point k-mesh for the optics, 70 bands, k·p interpolation between the k-points): 25 s on 4 vCPUs (Intel Xeon).", "r²SCAN single point with independent-particle optics (8 atoms, 300 k-points, 1 k-point for the optics, 16 empty bands): 31 s on 4 vCPUs (Intel Xeon).", "Together these used 8.3 vCPU-minutes."]}}